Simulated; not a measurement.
{"title": "F• breaking the Si–Si dimer bond of (*Si)₂(*SiCl)SiCl, on Si(100)-(2×1), with one Cl on each dimer atom", "sort": "a radical's attack on a dimer bond", "process": "chemical etching, by neutral molecules or atoms in a vacuum, with no ions, light or solvent", "equation": "(*Si)₂(*SiCl)SiCl + F(g) → (*Si)₂SiClF + *SiCl•", "notation": "A star marks an atom that is bound to the rest of the solid, a dot a dangling bond, and (g) one molecule or atom in the gas.", "surface": "Si(100)-(2×1), with one Cl on each dimer atom.", "molecules": ["F, fluorine atom"], "series": [{"series": "A radical breaks one of a surface atom's bonds (the surface: Si(100)-(2×1), with one Cl on each dimer atom; the site: 1; the bond: to *SiCl (a dimer bond); the atom's end groups: Cl; the atom's bonds to the solid: 3; the atom that the radical attacks: the reacting one)", "what_changes": "the etchant", "here": "F"}, {"series": "A radical breaks one of a surface atom's bonds (the etchant: F; the atom's end groups: Cl; the atom's bonds to the solid: 3; the atom that the radical attacks: the reacting one; the kind of bond: one to the solid)", "what_changes": "the surface and its site", "here": "Si(100)-(2×1), with one Cl on each dimer atom; site 1; (*Si)₂(*SiCl)SiCl; bond to *SiCl (a dimer bond)"}, {"series": "A radical breaks one of a surface atom's bonds (the etchant: F; the surface: Si(100)-(2×1), with one Cl on each dimer atom; the site: 1; the atom's end groups at first: Cl; the atom that the radical attacks: the reacting one; the kind of bond: one to the solid; the earlier steps' gas: Cl₂)", "what_changes": "the number of earlier steps on that atom", "here": "0, (*Si)₂(*SiCl)SiCl, bond to *SiCl (a dimer bond)"}], "method": {"slab": "The slab was cut from the bulk crystal, with 7 atomic layers and an H-capped back. The lowest 2 layers and their H are held. For this record DFT relaxed all but the 32 held atoms of the slab's 80 (Si₅₆H₁₆Cl₈), in a periodic cell of 10.87 by 10.87 Å at 90° (1.18 nm²) that is 27.5 Å high.", "dft": "Plane-wave PAW DFT, with a cutoff of 570 eV (around which the plane waves fade out), a 2×2 mesh of k-points shifted from Γ by 0.5 and 0.5 of a step, Gaussian smearing of 0.01 eV and a dipole correction. Each gas is one molecule in a box, at the same cutoff. Structures were converged on r²SCAN+rVV10's own forces, to 0.03 eV/Å unless a doubt says otherwise, by our optimiser, in which a learned potential only chooses the next point. Each energy is then a single point with a search for lower electronic states, magnetic ones included. The values in HSE06-D3(BJ), rev-vdW-DF2 and RPBE are such single points on r²SCAN+rVV10's structures, and not those methods' own minima or saddles. RPBE has no dispersion term, so can put a state that dispersion binds, as it does a large adsorbed molecule, far too high.", "search": "Paths were searched with the potential PET-MAD (PET-MAD-S 1.6, learned from r²SCAN without spin), with D3(BJ) added. From 1 choice of reacting atoms it relaxed 97 poses with the bonds half made, tried to climb from 6 of them to saddles, and drove the bonds from 10 other starts, and found 5 paths, repeats included. The lowest paths, if any, were then tried in DFT. A lower path, or another reaction altogether, may exist. Any barrier between the gas and the path's start wasn't searched for in DFT. Beside those counts, a second search from 23 new starts, with another learned potential, offered DFT one further path. Paths that begin after some other reaction were refused. The lowest product was also sought by a second search, from new starts. Products with no other broken bond were also sought from every side of the bond. The searches for paths gave DFT none of this step. In a further try DFT led the etchant to the bond along 5 open lines, which PET-MAD had helped to choose. On a line, one of the etchant's atoms was held near points 0.2 Å apart while the rest relaxed roughly, and was then let go. Saddles were sought freely from the humps of any line that ended as asked. Of 5 starts, none gave the step's new bonds with no other change, and 5 took the etchant to another atom or bond. DFT then repeated 3 refused starts, from this try or the earlier searches, with the same step at any atom that is equivalent by symmetry now counting. The path that is given came from that try. The etchant bound at such an equivalent atom, and the structures up to there were moved to the named one by that symmetry.", "clusters": "A value “on a cluster” is the slab's in HSE06-D3(BJ), plus the named method's less HSE06-D3(BJ)'s on H12Cl2FSi9, which is cut from each structure around the reacting atoms, with H on its 12 cut bonds. A gas is its own cluster. Those runs are the DFT code's, all-electron and scalar-relativistic, with the functionals in x2c-TZVPPall with added diffuse functions, and with no counterpoise correction. CCSD(T) is on restricted Hartree–Fock orbitals, with a frozen core and frozen natural orbitals, in x2c-TZVPPall, and MP2 adds the step to x2c-QZVPPall with diffuse functions, without extrapolating. Whatever the cluster leaves out, such as most of a molecule's binding by dispersion, stays the hybrid's. As a test of the cut, the change from r²SCAN+rVV10 to HSE06-D3(BJ) in the reaction energy differs by 0.03 eV between cluster and slab, or 1% of that value.", "zero_point_terms": "They are harmonic, from the vibrations of 11 atoms at and around the reacting bonds, with all the others held.", "warnings": "The optimiser's points go through the program's interface for dynamics, which can warn of a trajectory's energy whenever the search jumps to an unrelated structure. A real change of electronic state at a given structure shows against its single point, and is then listed as a doubt."}, "known_errors": ["For five abstractions of H from silanes and germane by H or Br atoms in the gas, whose measured activation energies are 0.03 to 0.22 eV, r²SCAN+rVV10 and HSE06-D3(BJ) gave no barrier, and CCSD(T) on r²SCAN+rVV10's paths was 67% too low, so all missed our mark. The highest step of one atom's removal didn't predict the measured activation energies of eight whole etches of Si and SiO₂, and missed our mark. Three of those, all by halogens or their atoms, had a stage for which no path to a stable product was found, and the other five were off by 0.8 eV on average (about 80%).", "In a random 44 steps with a whole barrier, a harder search from another seed moved that by a mean 0.04 eV (3%), and lowered no highest saddle by over 0.05 eV, but in two it found only a barrier 0.3 or 0.5 eV (5 or 48%) higher. Of eight with a partial or stray path, it lowered one by 1.05 eV (75% of those barriers' mean). Of 11 with no barrier, it gave a saddle in one. ", "Energies are electronic ones, extrapolated to no smearing, with no zero-point, thermal or entropy terms and no spin–orbit coupling. They hold for this slab and coverage, and the slab's size wasn't varied for this case."], "doubts": ["Semilocal DFT spreads an unpaired electron too widely, which usually lowers a radical's barriers, and can remove them."], "reacting_bonds": {"mechanism_searched": "The radical binds to the reacting Si atom, and the bond parts. An attack on the bond's other atom is another step.", "site_and_mechanism": "directly", "bonds_to_form": ["Si49–F81"], "bonds_to_break": ["Si49–Si52"]}, "outcome": "No barrier was found along this path. DFT followed it to the reacted state. It starts 0.35 eV below the reactants apart, with the gas's nearest atom 3.2 Å from one of the surface's. The etchant was led along one line towards an equivalent of the atom that took it, and was let go once it had come close to an atom of the surface. From any point to a later one the energy rose by no more than 0.01 eV. A free etchant may well be drawn to another atom first.", "values": [{"quantity": "barrier from the path's start to its end", "definition": "No saddle was found, in r²SCAN+rVV10. The other methods didn't test that.", "eV": {"r²SCAN+rVV10": 0.0}}, {"quantity": "reaction energy", "definition": "The energy of the path's end less that of the reactants apart. It's negative where the step releases energy. The product is the minimum in which this path ends, and may not be the lowest.", "eV": {"r²SCAN+rVV10": -3.79, "CCSD(T) on a cluster": -3.61, "HSE06-D3(BJ)": -3.56, "rev-vdW-DF2": -3.87, "RPBE": -3.21, "ωB97M-V on a cluster": -3.68}, "agreement": "The slab's 3 methods with dispersion agree on the sign, and span 0.31 eV, or 8% of r²SCAN+rVV10's value. RPBE, without dispersion, has the same sign as r²SCAN+rVV10.", "zero_point_term_to_add_eV": {"r²SCAN+rVV10": 0.06}}], "notes": ["A separate search over sites and conformers found no product of this equation alone that lies more than 0.05 eV below this path's."], "states": {"about": "All of these are r²SCAN+rVV10's, unless a key names another method. An atom's number is its place in the cell, and a bonded neighbour is any atom within about 1.3 times the sum of the covalent radii, which at a saddle can be a mere contact. Energies count from the surface before the step, with any arriving gas far away. Bader's charges are left out where their basins were doubtful, and on a slab with covalent bonds between like atoms, where their signs can mislead. Löwdin's are on another scale, and are too positive by the electrons that their orbitals miss, as their mean shows. Atoms' moments are Hirshfeld's. A slab's gap and edges are those of the whole thin slab at its k-points, surface states and underside included, so they aren't the material's own. Those points omit Γ, so they can overstate even the slab's gap, and serve only to compare states. The dipole is the whole cell's, and is positive where its positive end is on top.", "in_order": [{"state": "the surface before the step", "is": "a minimum", "lengths_Å": {"Si49–Si52": 2.42}, "bonded_neighbours_Å": {"Si49": "Cl73 2.06, Si48 2.36, Si41 2.36, Si52 2.42", "Si52": "Cl76 2.06, Si43 2.36, Si44 2.36, Si49 2.42"}, "loewdin_charges_e": {"Si49": 0.37, "Si52": 0.37, "mean of all atoms": 0.04}, "gap_eV": {"r²SCAN+rVV10": 1.5, "HSE06-D3(BJ)": 1.95}, "band_edges_from_the_vacuum_eV": {"r²SCAN+rVV10": {"highest_filled": -6.22, "lowest_empty": -4.71}, "HSE06-D3(BJ)": {"highest_filled": -6.55, "lowest_empty": -4.6}}, "dipole_e_Å": -0.66}, {"state": "the arriving gas", "is": "an atom of F", "bonded_neighbours_Å": {"F81": "none"}, "loewdin_charges_e": {"F81": 0.0, "mean of all atoms": 0.0}, "moments_muB": {"molecule": 1.0, "F81": 1.0}}, {"state": "the path's start", "is": "no minimum, but the outer end of the line along which the etchant was led", "energy_eV": -0.35, "lengths_Å": {"Si49–F81": 5.17, "Si49–Si52": 2.42}}, {"state": "the path's end", "is": "a minimum", "energy_eV": -3.79, "lengths_Å": {"Si49–F81": 1.61, "Si49–Si52": 3.59}, "bonded_neighbours_Å": {"Si49": "F81 1.61, Cl73 2.05, Si41 2.35, Si48 2.35", "Si52": "Cl76 2.05, Si43 2.32, Si44 2.32", "F81": "Si49 1.61"}, "loewdin_charges_e": {"Si49": 0.92, "Si52": 0.35, "F81": -0.48, "mean of all atoms": 0.04}, "moments_muB": {"cell": 1.0, "Si52": 0.49}, "gap_eV": {"r²SCAN+rVV10": 1.12, "HSE06-D3(BJ)": 1.49}, "dipole_e_Å": -0.63}]}, "structures": {"about": "Positions in Å of the reacting groups and the atoms that hold them, with the vacuum along +z. The minima and saddles are r²SCAN+rVV10's. The slab is periodic in its plane, so two bonded atoms may be printed a cell apart.", "the path's start": "Si41 4.14 6.73 13.73; Si43 4.00 1.42 13.74; Si44 6.72 4.14 13.74; Si48 1.43 4.01 13.73; Si49 3.21 4.95 14.97; Si52 4.92 3.22 14.96; Cl73 2.73 5.49 16.88; Cl76 5.44 2.72 16.88; F81 2.25 7.81 19.17", "the path's end": "Si41 4.16 6.75 13.72; Si43 4.01 1.38 13.71; Si44 6.78 4.15 13.71; Si48 1.40 3.99 13.72; Si49 2.63 5.52 15.00; Si52 5.17 2.98 14.92; Cl73 3.26 4.90 16.86; Cl76 5.76 2.39 16.79; F81 1.52 6.63 15.35"}, "run_times": ["search for the step's paths with the learned potential PET-MAD and D3(BJ), 3 runs (81 atoms): 1,694 to 3,666 s each on 16 vCPUs (AMD EPYC, Intel Xeon).", "starts for a second search with the learned potential PET-MAD and D3(BJ), 3 runs (81 atoms): 72 to 133 s each on 8 vCPUs (AMD EPYC, Intel Xeon).", "searches for saddles and their ends with a learned potential, and not DFT, 3 runs (81 atoms): 8 to 70 s each on one shared H100.", "single points on a second search's paths with the learned potential PET-MAD and D3(BJ), 3 runs (81 atoms): 32 to 75 s each on 4 vCPUs (AMD EPYC, Intel Xeon).", "r²SCAN+rVV10 relaxation, with the learned potential PET-MAD choosing the steps, 21 runs (80 to 81 atoms): 61 to 2,958 s each on 16 vCPUs (AMD EPYC, Intel Xeon, Intel Xeon 6975P-C, Intel Xeon Platinum 8488C).", "r²SCAN+rVV10 single point, with a search for lower electronic states, 28 runs (80 to 81 atoms): 89 to 1,101 s each on 16 vCPUs (AMD EPYC, AMD EPYC 9755, Intel Xeon, Intel Xeon 6975P-C, Intel Xeon Platinum 8259CL, Intel Xeon Platinum 8488C).", "r²SCAN+rVV10 relaxation of a molecule in the DFT code, with the learned potential PET-MAD choosing the steps (1 atoms): 19 s on 8 vCPUs (AMD EPYC).", "r²SCAN+rVV10 single point of a molecule in the DFT code, with a search for lower electronic states (1 atoms): 22 s on 8 vCPUs (AMD EPYC).", "r²SCAN+rVV10 search for saddles and their ends in the DFT code, with the learned potential PET-MAD choosing the steps, 3 runs (81 atoms): 3,843 to 16,256 s each on 16 vCPUs (AMD EPYC, Intel Xeon).", "search for the lowest product with the learned potential PET-MAD and D3(BJ), 2 runs (81 atoms): 120 to 167 s each on 16 vCPUs (AMD EPYC).", "rev-vdW-DF2 single point of a molecule in the DFT code, with a search for lower electronic states (1 atoms): 17 s on 8 vCPUs (AMD EPYC).", "RPBE single point of a molecule in the DFT code, with a search for lower electronic states (1 atoms): 8 s on 8 vCPUs (AMD EPYC).", "HSE06-D3(BJ) single point of a molecule in the DFT code, with a search for lower electronic states (1 atoms): 10 s on 8 vCPUs (AMD EPYC).", "rev-vdW-DF2 single point, with a search for lower electronic states, 5 runs (80 to 81 atoms): 43 to 115 s each on 16 vCPUs (AMD EPYC, Intel Xeon, Intel Xeon 6975P-C).", "RPBE single point, with a search for lower electronic states, 5 runs (80 to 81 atoms): 54 to 103 s each on 16 vCPUs (AMD EPYC, Intel Xeon, Intel Xeon 6975P-C).", "HSE06-D3(BJ) single point, with a search for lower electronic states, 5 runs (80 to 81 atoms): 15 to 17 s each on one H100.", "r²SCAN+rVV10 force constants by finite differences in the DFT code, 11 runs (80 to 81 atoms): 676 to 2,424 s each on 16 vCPUs (AMD EPYC 9755, Intel Xeon 6975P-C, Intel Xeon Platinum 8488C).", "r²SCAN+rVV10 force constants by finite differences in the DFT code (1 atoms): 24 s on 8 vCPUs (AMD EPYC).", "rev-vdW-DF2 single points on 5 structures in the DFT code, with a search for lower electronic states (81 atoms): 1,034 s on 16 vCPUs (Intel Xeon).", "RPBE single points on 5 structures in the DFT code, with a search for lower electronic states (81 atoms): 695 s on 16 vCPUs (Intel Xeon).", "HSE06-D3(BJ) single points on 5 structures in the DFT code, with a search for lower electronic states (81 atoms): 75 s on one H100.", "search for open lines to the bond with the learned potential PET-MAD and D3(BJ) (81 atoms): 518 s on 16 vCPUs (Intel Xeon).", "r²SCAN+rVV10 search for a direct attack in the DFT code, with the learned potential PET-MAD choosing the steps, 8 runs (81 atoms): 1,295 to 3,503 s each on 16 vCPUs (AMD EPYC, AMD EPYC 9755, Intel Xeon, Intel Xeon 6975P-C).", "first guesses at the step's saddles with the learned potential PET-MAD and D3(BJ) (81 atoms): 73 s on 16 vCPUs (Intel Xeon).", "relaxations with a learned potential, and not DFT (81 atoms): 25 s on one shared H100.", "checks of the proposed structures with the learned potential PET-MAD and D3(BJ) (81 atoms): 19 s on 8 vCPUs (AMD EPYC).", "search for an intact product with the learned potential PET-MAD and D3(BJ) (81 atoms): 165 s on 16 vCPUs (Intel Xeon).", "single points of a molecule or a capped cluster in HSE06-D3(BJ), ωB97M-V, r²SCAN+rVV10, in a triple-zeta basis, in the DFT code, 3 runs (1 to 24 atoms): 3 to 75 s each on 8 vCPUs (AMD EPYC, AMD EPYC 9755).", "CCSD(T) of a molecule or a capped cluster in a triple-zeta basis, with MP2 in a quadruple-zeta one, in the DFT code, 2 runs (23 to 24 atoms): 178 to 1,226 s each on 32 vCPUs (AMD EPYC 9755, Intel Xeon Platinum 8488C).", "CCSD(T) of a molecule or a capped cluster in a triple-zeta basis, with MP2 in a quadruple-zeta one, in the DFT code (1 atoms): 5 s on 8 vCPUs (AMD EPYC)."]}